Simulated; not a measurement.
{"film": "amorphous In–Ga–Zn oxide (In:Ga:Zn = 3:1:2)", "defect": "one H in an oxygen vacancy", "method": "Plane-wave PAW DFT in VASP 6.6.1, with the potentials In_d, Ga_d_GW, Zn, O and H, at 450 eV, in a periodic amorphous cell of about 72 metal atoms, made self-consistent at the one k-point (¼, ¼, ¼). Each run begins with a rough one in PBEsol, which in a charged cell gives a BRMIX warning, as it starts from neutral atoms. Every run is a single point at a structure that r²SCAN relaxed in our DFT code, in a cell that a learned potential had quenched. A defect's structure is a minimum from a search about one site. It needn't be the lowest there, nor its charge the stable one. The cell has one defect for about 100 O, and a uniform background cancels any charge. Its O are matched to the perfect film's by the least movement, which also names any vacant site, and a distance from the defect is from the nearest of that site and its H. r²SCAN and LAK are meta-GGAs, and HSE06 is a screened hybrid. A shift is a core electron's binding energy, as XPS sees it, less its element's mean in the perfect cell. An initial-state shift has no hole, and is that of the depth of r²SCAN's 1s level, for the metals too. A shift with the hole comes from the cost in total energy of taking an electron from one atom's O 1s, In 3d, Ga 2p or Zn 2p shell and out of the cell, while the valence electrons relax, without spin, and the atoms and the other core electrons are held. That cost less the 1s level's depth is set against its mean over eight O, or two atoms of that metal, drawn at random from the perfect cell, and the difference is added to the initial-state shift. A defect's cell is aligned with the perfect one on the levels of the half of the atoms that lie furthest from the defect. The atoms described are any hydroxyl's O, the nearest metal to any H on metal and, where electrons are trapped, the nearby metal or pair of metals whose spheres gain most s electrons in r²SCAN. Beside an H, those must also match the metals that hold the electrons in our DFT code. If that leaves no O or no metal, the most changed one is added, which is that within 4 Å whose 1s level the defect moves most, up or down. In, Ga and Zn count as bonded to O within 2.65, 2.35 and 2.5 Å, and to H within 2.45, 2.2 and 2.25, and H to O within 1.3.", "film's_making": "The film is modelled by 7 cubic, periodic and stoichiometric cells of 168 atoms, with no surface and no hydrogen of their own. A learned potential cooled each from a melt, at 10 K/ps from 1,900 to 700 K, at no pressure. 1 more of this film's cells was dropped for beginning to crystallise. r²SCAN relaxed the cells to zero pressure, though a cube keeps a shear stress of about 1 GPa, and aged them: it put a vacancy (neutral, and +2) or a proton at each O, or a hydride beside each metal atom, relaxed, undid that and relaxed again, and kept any form that was over 0.04 eV lower with no O–O or metal–metal bond. A wider search can still find lower ones. A sputtered or ALD film isn't made so, and its structure may differ.", "known_errors": "An initial-state shift can have the wrong sign beside a defect: in our first 450 or so defects, r²SCAN's hole added 0.4 to 1.0 eV at a hydroxyl, and took 0.3 to 1.0 eV from a metal with trapped electrons, 0.2 ± 0.1 from a hydride's metal and 0.1 ± 0.2 from an O beside a vacancy. Beside a charged defect that was alone, with no free carriers, the shifts would be roughly 0.2 eV higher for each positive charge and lower for each negative one, which can be 100% of them, and that isn't added. The few drawn atoms leave the zero of the shifts with a hole unsure by about 0.04 eV, or 8% of a shift of 0.5 eV. In five defects' cells, a cutoff of 600 eV or four k-points moved r²SCAN's shifts by at most 0.01 eV, or 2% of their mean size. Between gases, such shifts were within about 5% of those of PySCF with all electrons, though each metal had only two or three gases. No larger cell was tried, and no second code has repeated a film.", "lab_check": "Against hydroxyls' measured O 1s shifts in eight crystalline hydroxides and oxyhydroxides, r²SCAN's were 14% (0.16 eV) off on average, mostly too small, which passes our bar of 25%. LAK's and HSE06's were 12% off. In amorphous InGaZnO₄, ZnGa₂O₄ and ZnAl₂O₄, seven separations of O 1s from a metal's line, less the same in that metal's own oxide, were 92% (0.23 eV) off in r²SCAN, which misses that bar, though the sources themselves scatter by 0.1 to 0.3 eV. The shifts of metal–metal bonds in GaSe and InSe had the right sign and were 33% too small, but are too few for a test. No shift at a vacancy or a hydride was checked.", "series": "XPS shifts: single H atoms in oxygen vacancies in amorphous In–Ga–Zn oxide (In:Ga:Zn = 3:1:2)", "cell": {"name": "cell 3, site 135", "atoms_with_no_defect": "In36 Ga12 Zn24 O96", "side_Å": 13.04, "film's_density_g/cm³": 6.19}, "charge": "−1", "hydrogen_is": "H on metal", "metals_about_the_vacant_site_in_the_perfect_film": "In2Ga", "atoms_within_4_Å_of_the_defect_or_described_below,_by_their_numbers_in_this_cell,_xyz_in_Å": "the vacant site: 0.34 0.41 0.06; H 167: 0.00 0.00 0.00; Ga 45: 0.81 -1.27 0.34; In 14: 1.17 2.19 1.11; In 12: -1.18 1.39 -1.49; O 124: 0.19 2.73 -0.74; O 142: -2.26 1.16 0.40; O 135: 0.15 -2.54 -0.91; O 79: -1.49 -0.54 -2.21; O 123: 2.65 -1.12 0.21; O 102: 0.67 -1.82 2.09; Ga 40: -1.65 -2.07 -1.18; Zn 65: -2.25 1.00 2.35; O 72: -2.86 -1.99 0.15; Zn 70: 0.89 -0.44 3.48; O 131: -0.67 0.90 3.53; Ga 36: 3.56 -0.35 1.66; O 106: 2.65 0.25 3.12; O 139: 2.73 3.46 0.25; In 10: -3.93 -0.07 0.13", "about_this_form": ["In r²SCAN this form's highest filled level lies over the conduction edge or within 0.3 eV of it, so in a larger cell the band may take its electrons.", "Its H is bonded as at charge +1, and metals nearby trap the two further electrons. Except in Ga-rich films with no In, such forms nearly always lie over their site's form at +1 in HSE06, even with the Fermi level at the conduction edge."], "atoms": [{"line": "O 1s of atom 106", "is": "the most changed O within 4 Å", "neighbours_(and_how_many_O_each_metal_has)": "Ga at 1.82 Å (4 O), Zn at 1.93 Å (4 O), Zn at 1.97 Å (4 O)", "from_the_defect_Å": 3.84, "in_the_perfect_film": "Ga at 1.90 Å (4 O), Zn at 2.03 Å (4 O), Zn at 2.05 Å (4 O), In at 2.32 Å (5 O)", "moved_from_there_Å": 0.88, "initial-state_shift_in_r²SCAN_eV": -0.08, "of_which_the_change_from_the_perfect_film_eV": -1.04, "shift_with_the_hole_eV": {"r²SCAN": -0.26, "LAK": -0.3, "HSE06": -0.4}}, {"line": "Ga 2p of atom 45", "is": "the nearest metal to an H on metal", "neighbours": "O at 1.84, 1.85 and 1.89 Å; H at 1.55 Å; nearest metal Ga at 3.00 Å", "from_the_defect_Å": 1.55, "in_the_perfect_film": "O at 1.80, 1.85, 1.85 and 1.86 Å; nearest metal Ga at 3.10 Å", "moved_from_there_Å": 0.1, "initial-state_shift_in_r²SCAN_eV": 0.15, "of_which_the_change_from_the_perfect_film_eV": 0.07, "shift_with_the_hole_eV": {"r²SCAN": -0.06, "LAK": -0.08, "HSE06": -0.15}}, {"line": "In 3d of atom 14", "is": "a metal with a share of the trapped electrons", "neighbours": "O at 2.16, 2.17 and 2.18 Å; nearest metal Zn at 3.11 Å", "from_the_defect_Å": 2.23, "in_the_perfect_film": "O at 2.07, 2.10, 2.13, 2.19 and 2.32 Å; nearest metal Zn at 3.09 Å", "moved_from_there_Å": 0.16, "s_electrons_gained_in_r²SCAN": 0.25, "initial-state_shift_in_r²SCAN_eV": -0.06, "of_which_the_change_from_the_perfect_film_eV": -0.43, "shift_with_the_hole_eV": {"r²SCAN": -1.23, "LAK": -1.27, "HSE06": -1.41}}], "other_atoms_within_4_Å": {"columns": "the atom (and its neighbours), its distance from the defect in Å, its initial-state shift in r²SCAN, and the change in that from the perfect film, in eV", "rows": ["In 12 (5 O and 1 H, was 6 O) 2.35 -0.26 0.17", "O 124 (In3, was In3Zn) 2.46 -0.40 0.11", "O 142 (In2Zn, was In3Zn) 2.57 -0.79 -0.08", "O 135 (Ga3) 2.70 0.58 -0.23", "O 79 (In2Ga) 2.72 -0.36 0.09", "O 123 (InGa2) 2.78 0.28 -0.16", "O 102 (InGaZn) 2.85 -0.01 -0.24", "Ga 40 (4 O) 2.90 -0.10 -0.04", "Zn 65 (4 O) 3.41 -0.34 -0.01", "O 72 (In2Ga) 3.48 -0.22 -0.10", "Zn 70 (4 O) 3.57 -0.17 -0.43", "O 131 (GaZn3) 3.65 0.40 -0.14", "Ga 36 (4 O) 3.68 -0.21 -0.38", "O 139 (In3Zn) 3.88 0.00 -0.38", "In 10 (6 O) 3.93 -0.42 -0.05"]}, "initial-state_shifts_in_r²SCAN_of_the_cell's_95_O": {"mean_change_from_the_perfect_film_of_the_10_within_4_Å_eV": -0.22, "greatest_eV": {"here": 0.7, "at_the_same_sites_in_the_perfect_film": 0.95}, "number_over_+0.8_eV": {"here": 0, "at_the_same_sites_in_the_perfect_film": 2}}, "rough_addition_to_the_shifts_beside_the_defect_if_it_were_alone,_with_no_background_or_free_carriers,_as_a_point_charge_in_the_film's_calculated_static_permittivity_eV": -0.18, "mean_seconds_for_one_hole_on_16_vCPUs,_with_the_last_two_starting_from_r²SCAN's_orbitals": {"the start in PBEsol": 210, "r²SCAN": 325, "LAK": 469, "HSE06": 2501}, "run_times": ["r²SCAN ground state, with core levels and field gradients, in VASP, 2 runs (168 atoms): 530 to 573 s each on 16 vCPUs (Intel Xeon).", "single points with a core hole in r²SCAN, then LAK, then HSE06, in VASP, 3 runs (168 atoms): 3,440 to 3,635 s each on 16 vCPUs (Intel Xeon).", "LAK ground state, with core levels and field gradients, in VASP (168 atoms): 999 s on 16 vCPUs (AMD EPYC).", "HSE06 ground state, with core levels and field gradients, in VASP (168 atoms): 3,542 s on 16 vCPUs (AMD EPYC)."]}